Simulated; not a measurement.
{"formula": "V4Rh5", "space_group": "I4/mmm", "property": "magnetic ground state among collinear orders", "method": {"name": "r²SCAN", "program": "dft", "known_error": "On metals of V to Ni other than oxides and halides in our tests, it told rightly whether a magnet has a net moment or is an antiferromagnet in 82 of 96, made strong magnets' net moments 14% too large on average, and gave moments to 13 of 22 that have no magnetic order. Its competing phases and elements may have used any of our builds. Put on one zero, their energies agreed within 0.13 meV per atom in nine of ten, but about one magnetic run in fifty ended in another state."}, "notes": ["The moments are spins alone, and a site's is that within a sphere whose radius is about 0.4 of its atom's shortest bond.", "Plain r²SCAN's moments in the antiferromagnetic metals that we tested were about right where the measured ones are large, but 1 to 2 μB too high where those are about 2 μB or less. Plain r²SCAN also gives moments, small or large, to many metals that have no magnetic order."], "caution": "Some of these results are doubtful; see the notes after them.", "structure": {"cell": {"a": 8.038, "c": 3.798}, "sites": [["V", "8i", 0.3209, 0, 0], ["Rh", "2a", 0, 0, 0], ["Rh", "8h", 0.3323, 0.3323, 0]], "relaxed_in": "r²SCAN", "starting_structure": "a calculated one from the Alexandria database"}, "values": {"magnetic_order": "antiferromagnetic", "kind_of_order_is_decided_in_this_method": false, "net_moment_μB_per_formula_unit": 0.0, "site_moments_μB": {"V": [0.69, -0.69, 0.61, -0.61]}, "list_of_orders": [{"order": "parallel spins", "energy_meV_per_magnetic_atom": 0}, {"order": "the ground state's order (spins opposed in half of the V–V pairs at 2.78 Å, half at 2.86 Å and all at 3.65 Å)", "energy_meV_per_magnetic_atom": 7.2}, {"order": "spins opposed in none of the V–V pairs at 2.78 Å, none at 2.86 Å and half at 3.65 Å (0.5 μB on V)", "energy_meV_per_magnetic_atom": 7.4}, {"order": "spins opposed in half of the V–V pairs at 2.78 Å, all at 2.86 Å and none at 3.65 Å", "energy_meV_per_magnetic_atom": 8.1}, {"order": "spins opposed in all of the V–V pairs at 2.78 Å, none at 2.86 Å and none at 3.65 Å (0.2 μB on V)", "energy_meV_per_magnetic_atom": 18.1}]}, "ground_state": {"method": "r²SCAN", "program": "dft", "energy_above_hull_meV_per_atom": 77}, "notes_on_the_results": {"notes": ["By their coarse meshes of k-points, the list's energies can be several meV off.", "The magnetic order is undecided, since the lowest states are too close to rank with confidence. One of them has a net moment of 2.0 μB per formula unit, and the values are for another. Spins are opposed in half of the V–V pairs at 2.78 Å and in half at 2.88 Å. The spins form alternating (101) layers, 1.2 Å apart.", "This is the lowest state found from 13 collinear starts. The list's distances and energies, per V, are from rougher runs with fewer k-points, on the structure relaxed from parallel spins. With the two compared states relaxed and with the full k-points, this state lies 2.4 meV per V below parallel spins. The list leaves out further states, from +8.5 up.", "In its magnetic order, a distortion strains the crystal by up to 1.8% and shifts atoms by up to 0.06 Å, which is averaged out in the structure that is given."]}}